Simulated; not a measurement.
{"material": "monolayer SnS on Cr(100)", "family": "contacts to monolayer semiconductors", "design": {"channel": "SnS", "contact": "Cr", "face": "(100)"}, "system": "monolayer SnS on Cr(100)", "channel": "SnS", "contact": "Cr", "contact_structure": "bcc", "contact_face": "(100)", "method": "One unstrained sheet on a slab of the contact, relaxed in r²SCAN+rVV10 by our DFT code, with 0.1 eV of Gaussian smearing, from a structure that the learned potential PET-MAD had chosen and relaxed. The Fermi level and the electrostatic potential are from r²SCAN+rVV10 single points in our DFT code. The work of separation is from r²SCAN+rVV10 single points on the whole and its two parts, in our DFT code. The free sheet's HSE06 band edges, from our DFT code, with corrections for spin–orbit coupling and the k-mesh from r²SCAN+rVV10 in VASP 6.6.1 (our patched build), are placed by the electrostatic potential at the sheet's innermost atoms. The values are the cells' weighted mean.", "check_against_measurements": {"summary": "Against published spectra of 18 monolayers on clean conductors (such as those of Bruix et al.), hole barriers were 0.20 eV off (root mean square, and 0.64 at worst), and the change from one channel to another 0.13 eV off, while three monolayer transistors' electron barriers (Xing et al. and Liu et al.) were 0.16 to 0.63 eV under the calculated ones. The change from one contact to another is much less sure: in those spectra it was 0.23 eV off, no better than predicting no change (0.20), and in devices, mostly of thicker flakes that were calculated as one sheet, it was 0.34 eV off against 0.42, a gain that rests on one laboratory's series, with only 5 of 14 large calculated changes measured at half their size or more. One more measured contact gave no result, as its relaxation didn't settle. A later comparison, with one spectrum each of MoSSe, WSSe, PtTe₂, phosphorene, arsenene and PbI₂ (such as that of Sakano et al.), was worse: their hole barriers were 0.38 eV off (0.73 for phosphorene), and a change of channel 0.41 eV, against 0.73 for predicting none. Beyond those, only the dichalcogenides of Mo and W, PtSe₂, InSe and GaSe were compared. The other properties, the metallic compounds and most of the other contacts weren't.", "properties": {"electron barrier": {"bar": "missed, with an error of 0.23 eV in a change of contact in spectra, against 0.20 for predicting no change, though it met the bar in devices and, over all the spectra, for a change of channel", "least_change_taken_as_resolved": "0.45 eV"}, "hole barrier": {"bar": "missed, with an error of 0.23 eV in a change of contact in spectra, against 0.20 for predicting no change, though it met the bar in devices and, over all the spectra, for a change of channel", "least_change_taken_as_resolved": "0.45 eV"}}, "failed": {"a barrier's change between two contacts, against spectra": "an error in a change of 0.23 eV, against a bar of 0.40 and 0.20 for predicting no change, though it beat that against devices"}}, "limits": "This is an ideal, clean and static contact to an undoped sheet, unlike a metal that is evaporated straight onto one. The free sheet's edges are moved rigidly, which leaves out the contact's screening of the gap and the mixing of their states. Barriers read from transistors can be far lower. Only pure Fe, Co and Ni have spin, and no charge density wave is looked for, though a contact's free top layer can relax into one. The sheet can shift one thin slab's work function by up to about 0.3 eV.", "caution": "Some of these results are doubtful; see the notes after them.", "definitions": "The electron barrier is the sheet's conduction edge less the Fermi level, and the hole barrier the Fermi level less its valence edge. The spacing is between the two facing planes of atoms. Each element of the sheet's lower face counts as a plane of its own, and the spacing is to the mean height of whichever lies lower. The work of separation parts the two without letting either relax.", "free_sheet": {"structure": "puckered", "lattice_A": [3.959, 4.351], "ionisation_energy_eV": 5.134, "electron_affinity_eV": 2.996}, "values": {"electron_barrier_eV": 0.535, "hole_barrier_eV": 1.602, "work_function_of_slab_underside_eV": 4.154, "vacuum_level_change_on_adding_sheet_eV": -0.024, "rigid_work_of_separation_J_per_m2": 4.603, "spacing_between_outer_planes_A": 1.561}, "cells": [{"contact_thickness": "6 planes", "contact_strains": [0.0446, -0.0449], "area_A2": 103.35, "weight": 0.5, "values": {"electron_barrier_eV": 0.547, "hole_barrier_eV": 1.591, "work_function_of_slab_underside_eV": 4.138, "vacuum_level_change_on_adding_sheet_eV": 0.003, "rigid_work_of_separation_J_per_m2": 4.618, "spacing_between_outer_planes_A": 1.563}, "largest_force_eV_per_A": 0.037, "structure_from_learned_potential": {"cell_A": [[0.0, 8.701, 0.0], [-11.878, 0.0, 0.0], [0.0, 0.0, 25.942]], "symbols": ["Sn", "Sn", "S", "S", "Sn", "Sn", "S", "S", "Sn", "Sn", "S", "S", "Sn", "Sn", "S", "S", "Sn", "Sn", "S", "S", "Sn", "Sn", "S", "S", "Cr", "Cr", "Cr", "Cr", "Cr", "Cr", "Cr", "Cr", "Cr", "Cr", "Cr", "Cr", "Cr", "Cr", "Cr", "Cr", "Cr", "Cr", "Cr", "Cr", "Cr", "Cr", "Cr", "Cr", "Cr", "Cr", "Cr", "Cr", "Cr", "Cr", "Cr", "Cr", "Cr", "Cr", "Cr", "Cr", "Cr", "Cr", "Cr", "Cr", "Cr", "Cr", "Cr", "Cr", "Cr", "Cr", "Cr", "Cr", "Cr", "Cr", "Cr", "Cr", "Cr", "Cr", "Cr", "Cr", "Cr", "Cr", "Cr", "Cr", "Cr", "Cr", "Cr", "Cr", "Cr", "Cr", "Cr", "Cr", "Cr", "Cr", "Cr", "Cr", "Cr", "Cr", "Cr", "Cr", "Cr", "Cr"], "positions_A": [[-15.699, 6.254, 15.75], [-13.569, 8.663, 18.732], [-15.523, 6.802, 18.264], [-13.303, 8.501, 15.972], [-16.33, 9.164, 15.784], [-13.718, 12.393, 18.085], [-15.507, 10.684, 18.942], [-14.023, 11.93, 15.481], [-12.604, 6.046, 16.22], [-9.55, 8.274, 17.872], [-11.497, 6.685, 18.505], [-10.05, 7.625, 15.207], [-11.222, 10.532, 15.781], [-9.647, 13.291, 18.552], [-11.732, 10.784, 18.252], [-10.392, 13.27, 15.966], [-6.864, 5.672, 15.903], [-5.412, 8.719, 18.496], [-7.791, 6.428, 18.275], [-7.24, 8.412, 15.002], [-8.243, 11.158, 15.752], [-5.463, 12.608, 18.036], [-7.601, 11.189, 18.138], [-5.347, 11.868, 15.192], [-2.662, 8.092, 14.011], [-1.98, 5.14, 14.012], [-0.88, 2.631, 13.786], [-0.018, -0.12, 14.033], [-5.524, 7.383, 13.908], [-4.671, 4.75, 13.756], [-3.617, 2.227, 13.988], [-8.323, 6.717, 13.901], [-7.242, 3.981, 13.884], [-6.342, 1.453, 13.95], [-10.954, 5.903, 14.049], [-10.037, 3.451, 13.927], [-9.16, 0.641, 13.938], [-0.912, 6.986, 12.678], [-0.011, 4.318, 12.587], [-10.942, 1.652, 12.617], [-10.082, 7.67, 12.551], [-3.632, 6.395, 12.602], [-2.746, 3.706, 12.484], [-1.816, 0.997, 12.575], [-6.401, 5.701, 12.565], [-5.467, 3.019, 12.478], [-4.545, 0.351, 12.635], [-9.142, 5.004, 12.585], [-8.212, 2.37, 12.578], [-7.325, 8.376, 12.53], [-10.964, 6.024, 11.091], [-10.051, 3.347, 11.091], [-9.137, 0.669, 11.091], [-8.223, 6.693, 11.091], [-1.827, 5.355, 11.091], [-0.914, 2.677, 11.091], [0.0, 0.0, 11.091], [-4.568, 4.685, 11.091], [-3.655, 2.008, 11.091], [-2.741, 8.032, 11.091], [-7.31, 4.016, 11.091], [-6.396, 1.339, 11.091], [-5.482, 7.363, 11.091], [-9.137, 5.02, 9.733], [-8.223, 2.343, 9.733], [-7.31, 8.367, 9.733], [-6.396, 5.689, 9.733], [0.0, 4.351, 9.733], [-10.964, 1.673, 9.733], [-10.051, 7.697, 9.733], [-2.741, 3.681, 9.733], [-1.827, 1.004, 9.733], [-0.914, 7.028, 9.733], [-5.482, 3.012, 9.733], [-4.568, 0.335, 9.733], [-3.655, 6.359, 9.733], [-7.31, 4.016, 8.185], [-6.396, 1.339, 8.185], [-5.482, 7.363, 8.185], [-4.568, 4.685, 8.185], [-10.051, 3.347, 8.185], [-9.137, 0.669, 8.185], [-8.223, 6.693, 8.185], [-0.914, 2.677, 8.185], [0.0, 0.0, 8.185], [-10.964, 6.024, 8.185], [-3.655, 2.008, 8.185], [-2.741, 8.032, 8.185], [-1.827, 5.355, 8.185], [-5.482, 3.012, 7.0], [-4.568, 0.335, 7.0], [-3.655, 6.359, 7.0], [-2.741, 3.681, 7.0], [-8.223, 2.343, 7.0], [-7.31, 8.367, 7.0], [-6.396, 5.689, 7.0], [-10.964, 1.673, 7.0], [-10.051, 7.697, 7.0], [-9.137, 5.02, 7.0], [-1.827, 1.004, 7.0], [-0.914, 7.028, 7.0], [0.0, 4.351, 7.0]]}, "structure_after_dft": {"cell_A": [[0.0, 8.701, 0.0], [-11.878, 0.0, 0.0], [0.0, 0.0, 25.942]], "symbols": ["Sn", "Sn", "S", "S", "Sn", "Sn", "S", "S", "Sn", "Sn", "S", "S", "Sn", "Sn", "S", "S", "Sn", "Sn", "S", "S", "Sn", "Sn", "S", "S", "Cr", "Cr", "Cr", "Cr", "Cr", "Cr", "Cr", "Cr", "Cr", "Cr", "Cr", "Cr", "Cr", "Cr", "Cr", "Cr", "Cr", "Cr", "Cr", "Cr", "Cr", "Cr", "Cr", "Cr", "Cr", "Cr", "Cr", "Cr", "Cr", "Cr", "Cr", "Cr", "Cr", "Cr", "Cr", "Cr", "Cr", "Cr", "Cr", "Cr", "Cr", "Cr", "Cr", "Cr", "Cr", "Cr", "Cr", "Cr", "Cr", "Cr", "Cr", "Cr", "Cr", "Cr", "Cr", "Cr", "Cr", "Cr", "Cr", "Cr", "Cr", "Cr", "Cr", "Cr", "Cr", "Cr", "Cr", "Cr", "Cr", "Cr", "Cr", "Cr", "Cr", "Cr", "Cr", "Cr", "Cr", "Cr"], "positions_A": [[-15.693, 6.245, 15.694], [-13.508, 8.609, 18.717], [-15.45, 6.772, 18.215], [-13.254, 8.46, 15.93], [-16.276, 9.152, 15.746], [-13.672, 12.352, 18.049], [-15.511, 10.716, 18.908], [-14.101, 11.963, 15.412], [-12.567, 6.01, 16.196], [-9.486, 8.225, 17.821], [-11.464, 6.679, 18.476], [-10.048, 7.607, 15.171], [-11.262, 10.558, 15.693], [-9.603, 13.251, 18.554], [-11.678, 10.746, 18.162], [-10.362, 13.276, 15.957], [-6.844, 5.668, 15.862], [-5.365, 8.682, 18.43], [-7.743, 6.415, 18.27], [-7.248, 8.442, 15.172], [-8.277, 11.189, 15.686], [-5.46, 12.562, 17.976], [-7.613, 11.153, 18.072], [-5.394, 11.827, 15.163], [-2.666, 8.085, 13.974], [-1.948, 5.197, 13.987], [-0.904, 2.626, 13.785], [0.02, -0.105, 13.978], [-5.568, 7.4, 13.906], [-4.621, 4.706, 13.747], [-3.654, 2.174, 13.919], [-8.279, 6.773, 13.89], [-7.239, 4.0, 13.865], [-6.379, 1.421, 13.9], [-10.944, 5.907, 13.978], [-10.019, 3.449, 13.911], [-9.134, 0.621, 13.92], [-0.909, 6.994, 12.633], [-0.01, 4.315, 12.562], [-10.954, 1.65, 12.586], [-10.073, 7.674, 12.579], [-3.635, 6.389, 12.592], [-2.761, 3.701, 12.496], [-1.825, 0.991, 12.554], [-6.397, 5.71, 12.561], [-5.473, 3.024, 12.505], [-4.559, 0.338, 12.613], [-9.142, 5.013, 12.563], [-8.207, 2.362, 12.568], [-7.325, 8.376, 12.571], [-10.964, 6.024, 11.093], [-10.051, 3.347, 11.093], [-9.137, 0.669, 11.093], [-8.223, 6.693, 11.093], [-1.827, 5.355, 11.093], [-0.914, 2.677, 11.093], [0.0, 0.0, 11.093], [-4.568, 4.685, 11.093], [-3.655, 2.008, 11.093], [-2.741, 8.032, 11.093], [-7.31, 4.016, 11.093], [-6.396, 1.339, 11.093], [-5.482, 7.363, 11.093], [-9.137, 5.02, 9.752], [-8.223, 2.343, 9.752], [-7.31, 8.367, 9.752], [-6.396, 5.689, 9.752], [0.0, 4.351, 9.752], [-10.964, 1.673, 9.752], [-10.051, 7.697, 9.752], [-2.741, 3.681, 9.752], [-1.827, 1.004, 9.752], [-0.914, 7.028, 9.752], [-5.482, 3.012, 9.752], [-4.568, 0.335, 9.752], [-3.655, 6.359, 9.752], [-7.31, 4.016, 8.248], [-6.396, 1.339, 8.248], [-5.482, 7.363, 8.248], [-4.568, 4.685, 8.248], [-10.051, 3.347, 8.248], [-9.137, 0.669, 8.248], [-8.223, 6.693, 8.248], [-0.914, 2.677, 8.248], [0.0, 0.0, 8.248], [-10.964, 6.024, 8.248], [-3.655, 2.008, 8.248], [-2.741, 8.032, 8.248], [-1.827, 5.355, 8.248], [-5.482, 3.012, 7.007], [-4.568, 0.335, 7.007], [-3.655, 6.359, 7.007], [-2.741, 3.681, 7.007], [-8.223, 2.343, 7.007], [-7.31, 8.367, 7.007], [-6.396, 5.689, 7.007], [-10.964, 1.673, 7.007], [-10.051, 7.697, 7.007], [-9.137, 5.02, 7.007], [-1.827, 1.004, 7.007], [-0.914, 7.028, 7.007], [0.0, 4.351, 7.007]]}}, {"contact_thickness": "7 planes", "contact_strains": [0.0446, -0.0449], "area_A2": 103.35, "weight": 0.5, "values": {"electron_barrier_eV": 0.524, "hole_barrier_eV": 1.614, "work_function_of_slab_underside_eV": 4.17, "vacuum_level_change_on_adding_sheet_eV": -0.051, "rigid_work_of_separation_J_per_m2": 4.587, "spacing_between_outer_planes_A": 1.559}, "largest_force_eV_per_A": 0.027, "structure_from_learned_potential": {"cell_A": [[0.0, 8.701, 0.0], [-11.878, 0.0, 0.0], [0.0, 0.0, 27.372]], "symbols": ["Sn", "Sn", "S", "S", "Sn", "Sn", "S", "S", "Sn", "Sn", "S", "S", "Sn", "Sn", "S", "S", "Sn", "Sn", "S", "S", "Sn", "Sn", "S", "S", "Cr", "Cr", "Cr", "Cr", "Cr", "Cr", "Cr", "Cr", "Cr", "Cr", "Cr", "Cr", "Cr", "Cr", "Cr", "Cr", "Cr", "Cr", "Cr", "Cr", "Cr", "Cr", "Cr", "Cr", "Cr", "Cr", "Cr", "Cr", "Cr", "Cr", "Cr", "Cr", "Cr", "Cr", "Cr", "Cr", "Cr", "Cr", "Cr", "Cr", "Cr", "Cr", "Cr", "Cr", "Cr", "Cr", "Cr", "Cr", "Cr", "Cr", "Cr", "Cr", "Cr", "Cr", "Cr", "Cr", "Cr", "Cr", "Cr", "Cr", "Cr", "Cr", "Cr", "Cr", "Cr", "Cr", "Cr", "Cr", "Cr", "Cr", "Cr", "Cr", "Cr", "Cr", "Cr", "Cr", "Cr", "Cr", "Cr", "Cr", "Cr", "Cr", "Cr", "Cr", "Cr", "Cr", "Cr", "Cr", "Cr", "Cr", "Cr"], "positions_A": [[-11.752, 4.491, 17.194], [-9.136, 7.699, 19.549], [-10.96, 6.012, 20.372], [-9.434, 7.218, 16.954], [-11.134, 10.277, 17.185], [-8.973, 12.669, 20.157], [-10.951, 10.811, 19.687], [-8.736, 12.502, 17.397], [-6.632, 5.834, 17.195], [-5.072, 8.585, 19.99], [-7.156, 6.074, 19.673], [-5.83, 8.577, 17.407], [-8.045, 10.046, 17.648], [-4.982, 12.276, 19.299], [-6.941, 10.71, 19.938], [-5.481, 11.626, 16.624], [-3.659, 6.477, 17.176], [-0.895, 7.926, 19.489], [-3.054, 6.518, 19.571], [-0.767, 7.198, 16.625], [-2.293, 9.695, 17.338], [-0.831, 12.737, 19.902], [-3.23, 10.426, 19.71], [-2.675, 12.428, 16.402], [-2.658, 8.005, 15.319], [-1.76, 5.482, 15.396], [-0.954, 2.692, 15.345], [-0.096, 0.08, 15.187], [-5.455, 7.482, 15.365], [-4.594, 4.662, 15.384], [-3.758, 2.018, 15.333], [-8.186, 6.646, 15.224], [-7.333, 3.882, 15.476], [-6.402, 1.202, 15.484], [-10.898, 6.285, 15.436], [-9.967, 3.402, 15.439], [-9.325, 0.391, 15.481], [-0.895, 7.035, 13.887], [0.026, 4.368, 14.049], [-10.943, 1.711, 14.001], [-10.053, 7.718, 13.866], [-3.641, 6.387, 13.988], [-2.759, 3.692, 13.935], [-1.836, 1.02, 13.971], [-6.37, 5.668, 14.032], [-5.516, 2.984, 13.957], [-4.575, 0.319, 13.993], [-9.124, 5.013, 13.988], [-8.226, 2.299, 14.092], [-7.322, 8.331, 13.998], [-10.964, 6.024, 12.547], [-10.051, 3.347, 12.547], [-9.137, 0.669, 12.547], [-8.223, 6.693, 12.547], [-1.827, 5.355, 12.547], [-0.914, 2.677, 12.547], [0.0, 0.0, 12.547], [-4.568, 4.685, 12.547], [-3.655, 2.008, 12.547], [-2.741, 8.032, 12.547], [-7.31, 4.016, 12.547], [-6.396, 1.339, 12.547], [-5.482, 7.363, 12.547], [-9.137, 5.02, 11.112], [-8.223, 2.343, 11.112], [-7.31, 8.367, 11.112], [-6.396, 5.689, 11.112], [0.0, 4.351, 11.112], [-10.964, 1.673, 11.112], [-10.051, 7.697, 11.112], [-2.741, 3.681, 11.112], [-1.827, 1.004, 11.112], [-0.914, 7.028, 11.112], [-5.482, 3.012, 11.112], [-4.568, 0.335, 11.112], [-3.655, 6.359, 11.112], [-7.31, 4.016, 9.72], [-6.396, 1.339, 9.72], [-5.482, 7.363, 9.72], [-4.568, 4.685, 9.72], [-10.051, 3.347, 9.72], [-9.137, 0.669, 9.72], [-8.223, 6.693, 9.72], [-0.914, 2.677, 9.72], [0.0, 0.0, 9.72], [-10.964, 6.024, 9.72], [-3.655, 2.008, 9.72], [-2.741, 8.032, 9.72], [-1.827, 5.355, 9.72], [-5.482, 3.012, 8.191], [-4.568, 0.335, 8.191], [-3.655, 6.359, 8.191], [-2.741, 3.681, 8.191], [-8.223, 2.343, 8.191], [-7.31, 8.367, 8.191], [-6.396, 5.689, 8.191], [-10.964, 1.673, 8.191], [-10.051, 7.697, 8.191], [-9.137, 5.02, 8.191], [-1.827, 1.004, 8.191], [-0.914, 7.028, 8.191], [0.0, 4.351, 8.191], [-3.655, 2.008, 7.0], [-2.741, 8.032, 7.0], [-1.827, 5.355, 7.0], [-0.914, 2.677, 7.0], [-6.396, 1.339, 7.0], [-5.482, 7.363, 7.0], [-4.568, 4.685, 7.0], [-9.137, 0.669, 7.0], [-8.223, 6.693, 7.0], [-7.31, 4.016, 7.0], [0.0, 0.0, 7.0], [-10.964, 6.024, 7.0], [-10.051, 3.347, 7.0]]}, "structure_after_dft": {"cell_A": [[0.0, 8.701, 0.0], [-11.878, 0.0, 0.0], [0.0, 0.0, 27.372]], "symbols": ["Sn", "Sn", "S", "S", "Sn", "Sn", "S", "S", "Sn", "Sn", "S", "S", "Sn", "Sn", "S", "S", "Sn", "Sn", "S", "S", "Sn", "Sn", "S", "S", "Cr", "Cr", "Cr", "Cr", "Cr", "Cr", "Cr", "Cr", "Cr", "Cr", "Cr", "Cr", "Cr", "Cr", "Cr", "Cr", "Cr", "Cr", "Cr", "Cr", "Cr", "Cr", "Cr", "Cr", "Cr", "Cr", "Cr", "Cr", "Cr", "Cr", "Cr", "Cr", "Cr", "Cr", "Cr", "Cr", "Cr", "Cr", "Cr", "Cr", "Cr", "Cr", "Cr", "Cr", "Cr", "Cr", "Cr", "Cr", "Cr", "Cr", "Cr", "Cr", "Cr", "Cr", "Cr", "Cr", "Cr", "Cr", "Cr", "Cr", "Cr", "Cr", "Cr", "Cr", "Cr", "Cr", "Cr", "Cr", "Cr", "Cr", "Cr", "Cr", "Cr", "Cr", "Cr", "Cr", "Cr", "Cr", "Cr", "Cr", "Cr", "Cr", "Cr", "Cr", "Cr", "Cr", "Cr", "Cr", "Cr", "Cr", "Cr"], "positions_A": [[-11.691, 4.475, 17.162], [-9.093, 7.659, 19.503], [-10.945, 6.031, 20.348], [-9.513, 7.254, 16.873], [-11.128, 10.263, 17.129], [-8.925, 12.626, 20.155], [-10.878, 10.787, 19.637], [-8.687, 12.457, 17.355], [-6.676, 5.857, 17.116], [-5.038, 8.575, 20.008], [-7.103, 6.041, 19.583], [-5.798, 8.594, 17.41], [-8.013, 10.01, 17.639], [-4.909, 12.244, 19.242], [-6.881, 10.715, 19.918], [-5.476, 11.614, 16.595], [-3.698, 6.504, 17.128], [-0.898, 7.897, 19.418], [-3.048, 6.48, 19.514], [-0.812, 7.148, 16.593], [-2.289, 9.683, 17.308], [-0.787, 12.709, 19.842], [-3.176, 10.427, 19.712], [-2.68, 12.461, 16.601], [-2.664, 8.011, 15.308], [-1.806, 5.44, 15.339], [-1.011, 2.701, 15.348], [-0.056, 0.036, 15.186], [-5.446, 7.491, 15.367], [-4.562, 4.638, 15.36], [-3.71, 2.087, 15.316], [-8.2, 6.648, 15.223], [-7.298, 3.913, 15.419], [-6.375, 1.198, 15.426], [-10.938, 6.208, 15.358], [-9.958, 3.384, 15.402], [-9.283, 0.477, 15.432], [-0.902, 7.038, 13.908], [0.009, 4.353, 14.018], [-10.955, 1.7, 13.979], [-10.067, 7.711, 13.881], [-3.638, 6.376, 13.97], [-2.752, 3.691, 13.969], [-1.835, 1.027, 13.961], [-6.384, 5.666, 13.987], [-5.507, 2.993, 13.978], [-4.576, 0.328, 13.96], [-9.129, 5.01, 13.96], [-8.232, 2.311, 14.034], [-7.321, 8.335, 13.963], [-10.964, 6.024, 12.539], [-10.051, 3.347, 12.539], [-9.137, 0.669, 12.539], [-8.223, 6.693, 12.539], [-1.827, 5.355, 12.539], [-0.914, 2.677, 12.539], [0.0, 0.0, 12.539], [-4.568, 4.685, 12.539], [-3.655, 2.008, 12.539], [-2.741, 8.032, 12.539], [-7.31, 4.016, 12.539], [-6.396, 1.339, 12.539], [-5.482, 7.363, 12.539], [-9.137, 5.02, 11.13], [-8.223, 2.343, 11.13], [-7.31, 8.367, 11.13], [-6.396, 5.689, 11.13], [0.0, 4.351, 11.13], [-10.964, 1.673, 11.13], [-10.051, 7.697, 11.13], [-2.741, 3.681, 11.13], [-1.827, 1.004, 11.13], [-0.914, 7.028, 11.13], [-5.482, 3.012, 11.13], [-4.568, 0.335, 11.13], [-3.655, 6.359, 11.13], [-7.31, 4.016, 9.731], [-6.396, 1.339, 9.731], [-5.482, 7.363, 9.731], [-4.568, 4.685, 9.731], [-10.051, 3.347, 9.731], [-9.137, 0.669, 9.731], [-8.223, 6.693, 9.731], [-0.914, 2.677, 9.731], [0.0, 0.0, 9.731], [-10.964, 6.024, 9.731], [-3.655, 2.008, 9.731], [-2.741, 8.032, 9.731], [-1.827, 5.355, 9.731], [-5.482, 3.012, 8.262], [-4.568, 0.335, 8.262], [-3.655, 6.359, 8.262], [-2.741, 3.681, 8.262], [-8.223, 2.343, 8.262], [-7.31, 8.367, 8.262], [-6.396, 5.689, 8.262], [-10.964, 1.673, 8.262], [-10.051, 7.697, 8.262], [-9.137, 5.02, 8.262], [-1.827, 1.004, 8.262], [-0.914, 7.028, 8.262], [0.0, 4.351, 8.262], [-3.655, 2.008, 7.006], [-2.741, 8.032, 7.006], [-1.827, 5.355, 7.006], [-0.914, 2.677, 7.006], [-6.396, 1.339, 7.006], [-5.482, 7.363, 7.006], [-4.568, 4.685, 7.006], [-9.137, 0.669, 7.006], [-8.223, 6.693, 7.006], [-7.31, 4.016, 7.006], [0.0, 0.0, 7.006], [-10.964, 6.024, 7.006], [-10.051, 3.347, 7.006]]}}], "notes_on_the_results": {"notes": ["in the first cell, the atoms of the sheet's lowest plane lie from 1.26 to 2.05 Å over the contact's top plane, and the barriers are means over places that differ by up to 0.49 eV", "in the second cell, the atoms of the sheet's lowest plane lie from 1.25 to 2.06 Å over the contact's top plane, and the barriers are means over places that differ by up to 0.47 eV", "a bond in the sheet has changed by over 10%, so the barriers only say where the free sheet's edges would lie"]}, "run_times": ["starting structure from the learned potential PET-MAD, 2 runs (102 to 115 atoms): 83 to 127 s each on 16 vCPUs (AMD EPYC, Intel Xeon).", "r²SCAN+rVV10 relaxation in our DFT code, 2 runs (102 to 115 atoms): 438 to 530 s each on 60 vCPUs (AMD EPYC).", "r²SCAN+rVV10 single point in our DFT code, 2 runs (102 to 115 atoms): 100 to 139 s each on 60 vCPUs (AMD EPYC).", "r²SCAN+rVV10 single points on the whole and its two parts in our DFT code, 2 runs (102 to 115 atoms): 130 to 215 s each on 60 vCPUs (AMD EPYC)."]}